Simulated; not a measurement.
{"formula": "Ta4CoAs", "space_group": "I422", "property": "plasma frequency and Fermi velocity", "method": {"name": "r²SCAN", "program": "The DFT code and BoltzTraP2 26.3.1", "known_error": "In our tests on 28 metals, its plasma frequencies missed the measured ones by 13% in the median and were mostly too high, most of all in the magnets Fe and FeSn, at 1.7 and 2.6 times the measured."}, "notes": ["BoltzTraP2 interpolated the bands from 2289 irreducible k-points. The sums over the Fermi surface are at 300 K, without spin–orbit coupling. The plasma frequency is Drude's, unscreened. All electrons are taken to have one mean free path λ, which isn't calculated. Correlations that make electrons heavier are left out.", "These are the figures of the magnetic order that is given, and can change much with that order."], "caution": "The crystal's structure or ground state is in some doubt; see the notes after the results.", "values": {"plasma_frequency_eV": 1.65, "rms_fermi_velocity_1e5_m_per_s": 2.48, "resistivity_times_mean_free_path_1e-16_ohm_m2": 50.3, "lowest_plasma_frequency_eV": 1.5, "highest_plasma_frequency_eV": 1.91, "resistivity_times_mean_free_path_along_best_axis_1e-16_ohm_m2": 41.3, "resistivity_times_mean_free_path_along_worst_axis_1e-16_ohm_m2": 56.4}, "structure": {"cell": {"a": 6.191, "c": 4.994}, "sites": [["Ta", "8j", 0.1593, 0.6593, 0.25], ["Co", "2a", 0, 0, 0], ["As", "2b", 0, 0, 0.5]], "relaxed_in": "r²SCAN", "starting_structure": "a calculated one, made by putting other elements into a structure from the Materials Project or the Crystallography Open Database and relaxing it with the learned potential PET-OMat"}, "ground_state": {"method": "r²SCAN", "program": "dft", "energy_above_hull_meV_per_atom": 0, "magnetic_order": "antiferromagnetic", "kind_of_order_is_decided_in_this_method": false}, "notes_on_the_results": {"notes": ["The plasma frequency is 1.50 eV in the ab plane and 1.91 along c, with a root mean square of 1.65. On their own k-mesh, these sums have 0.27 states per eV and atom at the Fermi level.", "The resistivity times λ is 56.4 × 10⁻¹⁶ Ω m² in the ab plane and 41.3 along c, with a harmonic mean of 50.3.", "The remaining notes are on the crystal's structure and ground state.", "The magnetic order is undecided, since the lowest states are too close to rank with confidence. Only some starts reach its moments, and DFT often gives such a metal moments that the real one lacks, so this one's may not be real."]}, "run_times": {"this_property": ["r²SCAN single point with band energies, 11 runs (12 atoms, 500 k-points, spin-polarised): from 55 s (bands at 115 k-points) to 2.1 min (bands at 573 k-points) on 16 vCPUs (AMD EPYC), summing to 17 min.", "BoltzTraP2, band interpolation and Boltzmann transport, 4 runs (12 atoms, 14 bands): from 6 s (115 irreducible k-points) to 41 s (2,289 irreducible k-points) on 4 vCPUs (AMD EPYC), summing to 61 s.", "Together these used 4.6 vCPU-hours."]}}